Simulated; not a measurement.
{"formula": "ScHf3Ru4", "space_group": "Pmmm", "property": "Bader charges", "method": {"name": "r²SCAN, with Bader's analysis of the density", "program": "our DFT code", "known_error": "In our tests on over 100 crystals, our DFT code's and VASP's mean charges of an element differed by 0.01 e in the median, and by about 0.3 e at most, in perchlorates, where our DFT code's match a calculation with all the electrons."}, "notes": ["Sites are numbered by element in the order of the structure's list, and are given only where an element's atoms differ by 0.05 e or more.", "A Bader charge is not an oxidation state: in a salt it's usually smaller, and in an alloy it also counts how the atoms share the space.", "Our own script averages the atoms' charges, and gives any maximum of the density on a bond between two like atoms of a non-metal or metalloid to those atoms.", "Electrons between the atoms, as in an electride, count as an atom's unless the density has a maximum there.", "The values leave out spin–orbit coupling."], "values": {"mean_charges_e": {"Sc": 1.54, "Hf": 1.56, "Ru": -1.56}, "charges_of_unlike_sites_e": {"Ru1": -1.59, "Ru2": -1.52, "Ru3": -1.56}, "mean_basin_volumes_Å3": {"Sc": 9.9, "Hf": 12.9, "Ru": 21.3}}, "structure": {"cell": {"a": 3.224, "b": 4.556, "c": 9.103}, "sites": [["Sc", "1a", 0, 0, 0], ["Hf", "1c", 0, 0, 0.5], ["Hf", "2r", 0, 0.5, 0.2464], ["Ru", "1f", 0.5, 0.5, 0], ["Ru", "1h", 0.5, 0.5, 0.5], ["Ru", "2s", 0.5, 0, 0.2538]], "relaxed_in": "r²SCAN", "starting_structure": "a calculated one from the Alexandria database"}, "ground_state": {"method": "r²SCAN", "program": "our DFT code", "energy_above_hull_meV_per_atom": 0, "magnetic_order": "none"}, "run_times": {"this_property": ["Our DFT code, r²SCAN single point with Bader charges (8 atoms, 640 k-points): 41 s on 4 vCPUs (AMD EPYC)."]}}